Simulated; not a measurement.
{"formula": "Ba6P2NBr3", "space_group": "C2/m", "property": "Bader charges", "method": {"name": "r²SCAN+rVV10, with Bader's analysis of the density", "program": "our DFT code", "known_error": "In our tests on over 100 crystals, our DFT code's and VASP's mean charges of an element differed by 0.01 e in the median, and by about 0.3 e at most, in perchlorates, where our DFT code's match a calculation with all the electrons."}, "notes": ["A Bader charge is not an oxidation state: in a salt it's usually smaller, and in an alloy it also counts how the atoms share the space.", "Our own script averages the atoms' charges, and gives any maximum of the density on a bond between two like atoms of a non-metal or metalloid to those atoms.", "The remaining notes are on the crystal's structure and ground state.", "The gap in r²SCAN+rVV10 is typically 20 to 30% too narrow, by our tests."], "structure": {"cell": {"a": 7.765, "b": 13.457, "c": 8.258, "beta": 108.42}, "sites": [["Ba", "4i", 0.2348, 0, 0.7975], ["Ba", "8j", 0.2204, 0.1523, 0.2037], ["P", "4g", 0, 0.3337, 0], ["N", "2a", 0, 0, 0], ["Br", "2d", 0, 0.5, 0.5], ["Br", "4h", 0, 0.1719, 0.5]], "relaxed_in": "r²SCAN+rVV10", "starting_structure": "a calculated one from the Alexandria database"}, "values": {"mean_charges_e": {"Ba": 1.36, "P": -1.86, "N": -1.89, "Br": -0.84}, "mean_basin_volumes_Å3": {"Ba": 29.2, "P": 41.5, "N": 23.6, "Br": 42.5}}, "ground_state": {"method": "r²SCAN+rVV10", "program": "our DFT code", "energy_above_hull_meV_per_atom": 25, "magnetic_order": "none"}, "run_times": {"this_property": ["Our DFT code, r²SCAN+rVV10 single point with Bader charges (12 atoms, 100 k-points): 14 s on 16 vCPUs (Intel Xeon)."]}}